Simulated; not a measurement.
{"formula": "Na2PbUSe4", "space_group": "P2/m", "property": "magnetic ordering temperature, exchange couplings and magnons", "method": {"name": "r²SCAN+rVV10 fit to collinear orders' energies, with a classical Monte Carlo", "program": "The DFT code and UppASD 6.0.2", "known_error": "Our tests had too few crystals with such spins to give its error."}, "notes": ["These values belong to the calculated collinear order, which may well not be the real one, and another order would have others.", "The couplings are from the energies of collinear orders, with the relaxed crystal held. 20 runs were made, in cells of up to 32 atoms. The k-meshes have 24 to 48 points.", "The Curie–Weiss temperature is much rougher than an ordering temperature, and can have the wrong sign where couplings compete.", "With the same couplings, quantum spins S would have mean-field and Curie–Weiss temperatures (S + 1)/S times as large as these classical ones.", "The remaining notes are on the crystal's structure and ground state.", "A partly filled 5f shell has several states in r²SCAN, and a calculation can end in one that is up to 0.1 eV per atom above the lowest, with another gap and another ranking of the magnetic orders.", "The ground state's moments on uranium are the spins alone, without the orbital moments that spin–orbit coupling brings. The real moments on uranium, and their order, may be quite different, or they may vanish.", "r²SCAN puts the filled 5f levels of uranium too high and the empty ones too low, so the real gap may be much wider than r²SCAN's.", "r²SCAN+rVV10 can choose the wrong magnetic order, or give one to a crystal that really has none."], "caution": "Some of these results are doubtful; see the notes after them.", "values": {"neel_temperature_K": null}, "structure": {"cell": {"a": 7.207, "b": 4.244, "c": 7.431, "beta": 109.41}, "sites": [["Na", "1a", 0, 0, 0], ["Na", "1f", 0, 0.5, 0.5], ["Pb", "1e", 0.5, 0.5, 0], ["U", "1g", 0.5, 0, 0.5], ["Se", "2m", 0.2612, 0, 0.7295], ["Se", "2n", 0.264, 0.5, 0.2688]], "relaxed_in": "r²SCAN+rVV10", "starting_structure": "a calculated one from the Alexandria database"}, "ground_state": {"method": "r²SCAN+rVV10", "program": "dft", "energy_above_hull_meV_per_atom": 5, "magnetic_order": "antiferromagnetic", "kind_of_order_is_decided_in_this_method": false}, "notes_on_the_results": {"notes": ["Because of the f moments of U, none of the figures below is given as a value.", "They are fitted to E = −Σ J e·e over pairs of unit vectors, so a positive J favours parallel spins. There are 7 couplings, out to 8.6 Å, which take in those of longer bonds. Of the couplings, 2 are too small to tell from none, and taken as none. The fit misses the energies by 0.02 meV per spin, where those energies span 11 meV per spin. The spins are U 2.0 μB, by the orders' net moments. Spin–orbit coupling is left out, and the functional describes the f moments of U badly, so what follows may be far from the truth.", "The chief couplings in meV, each with the first atom's number of such neighbours and how their spins lie: U–U +5.56 (2 at 4.24 Å, parallel), −0.11 (2 at 7.43 Å, opposed), −0.02 (2 at 8.46 Å, parallel), +0.09 (2 at 8.49 Å, parallel), −0.07 (4 at 8.56 Å, opposed).", "All of one atom's couplings add up to: U +11.8 meV. In such a sum each counts as positive where it favours this order. In the model, parallel spins lie 0.50 meV per spin above this order, with the structure held.", "Cooled in UppASD, the model ends in another collinear order, 0.04 meV per spin below this order. That gain is 0.7% of the cooled state's energy. In that state the U–U pairs at 8.46 Å that are parallel in this order have a mean cosine of −1.00. The gain is under twice what the fit misses its own energies by, so it doesn't show which state is really lower.", "In a classical Monte Carlo (UppASD) the cooled state orders at 12 K, against 46 K in mean field. That state isn't the collinear order that was calculated, but is nearly level with it and has no net moment either. In one direction its order has next to no stiffness, since its layers or chains are hardly coupled or since couplings cancel, and a lone layer or chain of such spins never quite orders. So the Monte Carlo's figure is only an estimate: the temperature at which the order spreads across the finite sample that was simulated, or across one of its layers. Whether and where the real crystal orders would depend on its anisotropy and on quantum fluctuations, which are left out. The Curie–Weiss temperature is +42 K for these classical spins.", "The remaining notes are on the crystal's structure and ground state.", "The magnetic order is undecided, since the lowest states are too close to rank with confidence.", "The gap depends on the order: in r²SCAN+rVV10 and on the same k-points, another state, with a net moment of 2.0 μB per formula unit, has a gap that is 0.08 eV narrower."]}, "run_times": {"this_property": ["r²SCAN+rVV10 single point, 20 runs (spin-polarised): from 15 s (16 atoms, 48 k-points) to 50 s (32 atoms, 24 k-points) on 16 vCPUs (Intel Xeon), summing to 7.8 min.", "UppASD, classical Heisenberg Monte Carlo temperature scan with the model's ground state (2 spins and 12 couplings per cell, supercells of some thousands of spins): 19 s on 16 vCPUs (Intel Xeon).", "Together these used 2.2 vCPU-hours."]}}